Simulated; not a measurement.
{"formula": "KZn4P3", "space_group": "R-3m", "property": "quasiparticle band gap", "method": {"name": "G₀W₀ from r²SCAN, without phonons or spin–orbit coupling, but for the values that name the coupling", "program": "dft", "known_error": "In our tests on 44 semiconductors without heavy atoms, none an oxide, G₀W₀ from r²SCAN missed the measured band gap by 0.15 eV on average, and was more often too wide."}, "notes": ["For the gap with spin–orbit coupling, each band edge is moved as the coupling moves it in r²SCAN.", "The DFT code gives the quasiparticle levels, and our own scripts extrapolate them in plane waves and k-points and interpolate them onto a denser mesh of k-points.", "Coordinates of k are in the reciprocal axes of the conventional cell."], "caution": "The crystal's structure or ground state is in some doubt; see the notes after the results.", "structure": {"cell": {"a": 4.015, "c": 34.23}, "sites": [["K", "3a", 0, 0, 0], ["Zn", "6c", 0, 0, 0.1964], ["Zn", "6c", 0, 0, 0.4134], ["P", "3b", 0, 0, 0.5], ["P", "6c", 0, 0, 0.265]], "relaxed_in": "r²SCAN", "starting_structure": "a measured one from the Crystallography Open Database"}, "values": {"band_gap_eV": 1.3, "gap_type": "indirect", "valence_top_at": "Γ", "conduction_bottom_at": "zone-boundary point k = (0, 0.5, 1)", "least_direct_gap_eV": 1.46, "least_direct_gap_at": "Γ", "numerical_error_eV": 0.06, "quasiparticle_weight_at_valence_top": 0.77, "quasiparticle_weight_at_conduction_bottom": 0.78, "gap_between_the_same_states_in_r²SCAN_eV": 0.73, "gap_between_the_same_states_with_bare_exchange_eV": 6.2, "band_gap_with_spin_orbit_eV": 1.29, "least_direct_gap_with_spin_orbit_eV": 1.45}, "ground_state": {"method": "r²SCAN", "program": "dft", "energy_above_hull_meV_per_atom": 0, "band_gap_eV": 0.73, "magnetic_order": "none"}, "notes_on_the_results": {"notes": ["On 100 k-points, with the screening and the empty bands cut off at 100 eV, G₀W₀'s gap is an unconverged 1.28 eV. Extrapolating the mesh, from 49 and 100 points, changes that by +0.01 eV. Extrapolating the basis, by runs with harder PAW files and cutoffs of up to 260 eV on a coarser mesh, and by a remainder that is fitted to higher cutoffs in small cells, changes it by +0.02 eV. The numerical error is about ±0.06 eV, mostly from the basis.", "Spin–orbit coupling changes r²SCAN's gap by under 0.02 eV.", "The remaining notes are on the crystal's structure and ground state.", "Learned potentials relaxed some other structures of this formula and put them higher, and DFT didn't calculate them, so one may still be lower."]}, "run_times": {"this_property": ["G₀W₀@r²SCAN quasiparticle energies with their ground state, 5 runs (8 atoms): from 5 s (4 k-points, 398 bands, 100 eV screening cutoff) to 61 s (4 k-points, 1,569 bands, 260 eV screening cutoff) on 4 vCPUs, summing to 97 s.", "G₀W₀@r²SCAN quasiparticle energies with their ground state (8 atoms, 100 k-points, 398 bands, 100 eV screening cutoff): 32 s on 16 vCPUs (Intel Xeon).", "r²SCAN single point with band energies (8 atoms, 169 k-points, bands at 19 k-points): 11 s on 4 vCPUs (Intel Xeon).", "r²SCAN+SOC single point with band energies (8 atoms, 98 k-points, with a search for the band edges over many further k-points): 4 s on 16 vCPUs (AMD EPYC).", "Together these used 17 vCPU-minutes."]}}